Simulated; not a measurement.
{"formula": "Pb(AsF6)F", "space_group": "P-1", "property": "Bader charges", "method": {"name": "r²SCAN+rVV10, with Bader's analysis of the density", "program": "our DFT code", "known_error": "In our tests on over 100 crystals, our DFT code's and VASP's mean charges of an element differed by 0.01 e in the median, and by about 0.3 e at most, in perchlorates, where our DFT code's match a calculation with all the electrons."}, "notes": ["Sites are numbered by element in the order of the structure's list, and are given only where an element's atoms differ by 0.05 e or more.", "A Bader charge is not an oxidation state: in a salt it's usually smaller, and in an alloy it also counts how the atoms share the space.", "Our own script averages the atoms' charges, and gives any maximum of the density on a bond between two like atoms of a non-metal or metalloid to those atoms.", "The values leave out spin–orbit coupling.", "The remaining notes are on the crystal's structure and ground state.", "Without spin–orbit coupling, the gap in r²SCAN+rVV10 of a halide of Tl or Pb is typically about 10% too narrow.", "With spin–orbit coupling a gap in r²SCAN+rVV10 is usually too narrow, so it needn't be nearer the real one than the gap without."], "structure": {"cell": {"a": 4.608, "b": 7.194, "c": 7.355, "alpha": 106.36, "beta": 101.82, "gamma": 90.48}, "sites": [["Pb", "2i", 0.1753, 0.3466, 0.2914], ["As", "2i", 0.3508, 0.1868, 0.7858], ["F", "2i", 0.0702, 0.063, 0.8395], ["F", "2i", 0.1261, 0.185, 0.563], ["F", "2i", 0.2106, 0.4062, 0.8941], ["F", "2i", 0.2807, 0.5753, 0.5892], ["F", "2i", 0.3684, 0.6877, 0.2668], ["F", "2i", 0.4266, 0.8002, 0.9886], ["F", "2i", 0.4831, 0.9678, 0.6798]], "relaxed_in": "r²SCAN+rVV10", "starting_structure": "a measured one from the Crystallography Open Database"}, "values": {"mean_charges_e": {"Pb": 1.68, "As": 3.27, "F": -0.71}, "charges_of_unlike_sites_e": {"F1": -0.7, "F2": -0.7, "F3": -0.7, "F4": -0.76, "F5": -0.7, "F6": -0.7, "F7": -0.69}, "mean_basin_volumes_Å3": {"Pb": 20.7, "As": 5.0, "F": 12.6}}, "ground_state": {"method": "r²SCAN+rVV10", "program": "our DFT code", "energy_above_hull_meV_per_atom": 0, "magnetic_order": "none"}, "run_times": {"this_property": ["Our DFT code, r²SCAN+rVV10 single point with Bader charges (18 atoms, 200 k-points): 18 s on 16 vCPUs (AMD EPYC)."]}}